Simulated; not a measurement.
{"title": "Next cycle's ligand exchange, on β-Si₃N₄(0001) with 6.0 NH₂ and 6.0 NH per nm²: first SiCl₄ binds at N–H and loses Cl as HCl; then NH₃ replaces the grafted group's Cl with NH₂, releasing HCl (three times); and in this step TaCl₅ binds at the grafted group's N–H and loses Cl as HCl", "sort": "next cycle's ligand exchange", "process": "Steps of this sort occur in a precursor's half-cycle of atomic layer deposition. These molecules and this surface are one of many combinations that were calculated for comparison, and need not be a working process.", "equation": "Si–N–H* + TaCl₅ → Si–N–TaCl₄* + HCl", "notation": "A star marks what is bound to the surface. The atoms before a grafted atom count the surface's hydrogens that its ligands have taken, and it may be bonded to more.", "surface": "β-Si₃N₄(0001) with 6.0 NH₂ and 6.0 NH per nm², carrying the product of N–H* + SiCl₄ → N–SiCl₃* + HCl, and then of N–SiCl₃* + NH₃ → N–SiCl₂(NH₂)* + HCl, and then of N–SiCl₂(NH₂)* + NH₃ → N–SiCl(NH₂)₂* + HCl, and then of N–SiCl(NH₂)₂* + NH₃ → N–Si(NH₂)₃* + HCl. Its Si atom is bonded to one NH of the face's own", "molecules": ["SiCl₄, silicon tetrachloride", "NH₃, ammonia", "TaCl₅, tantalum pentachloride", "HCl, hydrogen chloride"], "series": [{"series": "on β-Si₃N₄(0001) with 6.0 NH₂ and 6.0 NH per nm², at a grafted M–NH₂: TaCl₅ binds at N–H and loses Cl as HCl", "what_changes": "the hydroxide or amide that is grafted beneath", "here": "Si(NH₂)₃"}], "method": {"slab": "The slab was cut from the bulk crystal, with five atomic planes. Its lowest layers are held at the bulk's places, and their cut bonds are capped with H. Its top was annealed with the learned potential PET-MAD-S 1.6, and r²SCAN+rVV10 then chose among several forms. The cell has r²SCAN+rVV10's own lattice constants. The crystal's own narrow channels run straight through the slab, to its held back. For this record DFT relaxed all but the 60 held atoms of the slab's 168 (Si₄₆N₇₂H₅₀), in a periodic cell of 13.16 by 13.16 Å at 120° (1.50 nm²) that is 27.5 Å high. Any DFT that went into making the slab beforehand, as for its lattice constants, was done in our DFT code, another plane-wave PAW code.", "dft": "Plane-wave PAW DFT in VASP 6.6.1, with a cutoff of 500 eV, the Γ point alone, Gaussian smearing of 0.01 eV and a dipole correction. Each gas is one molecule in a box, at the same cutoff. The PAW datasets are VASP's Cl_h, H_GW, N_GW_new, Si and Ta_sv_GW, whose projectors are applied in real space on slabs. Structures were converged on r²SCAN+rVV10's own forces, to 0.03 eV/Å unless a doubt says otherwise, by our optimiser, in which a learned potential only chooses the next point. Each energy is then a single point from a fresh start, with its total moment held at a whole number. Where a closed shell on a slab had orbitals that polarise easily, or a narrow gap, a start with opposed moments was tried too, and a triplet if that won, if the gap was narrow or, in r²SCAN+rVV10, if one atom had filled and empty levels close together. A molecule with a small gap was tried at other total moments. Other methods began from r²SCAN+rVV10's moments, and on a slab kept an open shell's total. The lowest state is given, and that search can miss a lower one. The values in HSE06-D3(BJ), rev-vdW-DF2 and RPBE are such single points on r²SCAN+rVV10's structures, and not those methods' own minima or saddles. RPBE has no dispersion term, so can put a state that dispersion binds, as it does a large adsorbed molecule, far too high. Short launches in RPBE start each run, seed its spins, and print the charges of r²SCAN+rVV10's orbitals, which they then hold still. Their energies and forces, of which VASP can warn, aren't used.", "search": "Paths were searched with the potential PET-MAD (PET-MAD-S 1.6, learned from r²SCAN without spin), with D3(BJ) added. From 24 choices of reacting atoms it relaxed 221 poses with the bonds half made, tried to climb from 32 of them to saddles, and drove the bonds from 20 other starts, and found 44 paths, repeats included. The choices were of these sorts: at an NH₂ bonded to one Si, with that group's own hydrogen; at an NH₂ bonded to one Si, with the proton brought to an NH₂ bonded to one Si; at an NH₂ bonded to one Si, with the proton brought to an NH bonded to two Si. A second learned potential made 192 further searches for saddles and relaxed 200 poses of the adsorbed gas. 9 of the lowest paths were then tried in DFT. The record gives one that runs downhill from the gas if there is one, and otherwise the lowest, preferring those without side reactions. Each saddle has a negative curvature in DFT, and was followed down on both sides. A lower path, or another reaction altogether, may exist. Any barrier between the gas and the path's start wasn't searched for in DFT.", "clusters": "A value “on a cluster” is the slab's in HSE06-D3(BJ), plus the named method's less HSE06-D3(BJ)'s on H7Cl5N3SiTa, which is cut from each structure around the reacting atoms, with H on its 1 cut bonds. A gas is its own cluster. Those runs are PySCF's, all-electron and scalar-relativistic (X2C), with density fitting and no counterpoise correction. The functionals are in x2c-TZVPPall with added diffuse functions, and the VV10 and rVV10 terms are evaluated on densities that were converged without them. Whatever the cluster leaves out, such as most of a molecule's binding by dispersion, stays the hybrid's. As a test of the cut, the change from r²SCAN+rVV10 to HSE06-D3(BJ) in the barrier differs by 0.02 eV between cluster and slab, or 2% of that value. In six other cases, ωB97M-V's values on a cluster lay a mean 0.07 eV (6%) from its values on the whole slab in our DFT code, mostly binding more, and 0.19 eV (25%) for one adsorption.", "zero_point_terms": "They are harmonic, from the vibrations of 13 atoms at and around the reacting bonds, with all the others held. Each is for r²SCAN+rVV10's own states, and needn't suit a method whose value is between others. DFT's are from central differences of 0.03 Å, which soften the turning of an X–H, so that a free H₂'s or HF's reads up to about 200i cm⁻¹. "}, "known_errors": ["This sort of step missed our check against measurements. Against 4 measured apparent activation energies, of silanes with silica's OH and of water with Al–CH₃, with zero-point terms added, r²SCAN+rVV10 was off by 0.27 eV on average (31% of their mean size), and too low in 2. On the same structures the error was 0.26 eV (30%) in HSE06-D3(BJ), 0.28 eV (33%) in rev-vdW-DF2, 0.48 eV (56%) in RPBE. Of 5 differences over 0.3 eV between those cases, r²SCAN+rVV10 had the right sign in 3, and was off by 0.45 eV (55%) on average. One reference was measured in supercritical CO₂, and one is our slope through two measured rates. No barrier of a metal precursor, or on a nitride, was checked. As a rough test of energies, one molecule's ligand exchanges in r²SCAN+rVV10 released this share of a whole cycle's measured heat, which includes the film's condensation: 72% for Al₂O₃. These checks, and any counts of repeated searches, are from calculations in our DFT code, another code. On our DFT code's structures for 81 cases, VASP's barriers and energies differed from that code's by a mean 0.016 eV in r²SCAN+rVV10 (1.4% of their mean size), by 0.009 eV or less in HSE06-D3(BJ) and RPBE (under 1%), and by 0.031 eV in rev-vdW-DF2 (3%). In the 38 quickest of 64 cases that were repeated whole, r²SCAN+rVV10's values differed by a median 0.013 eV (1%). But three of those searches ended with another path or site, and had values up to fourfold, or 1.5 eV, apart.", "In 97 random steps of this kind, searched with one potential, a second search with twice the tries found a path more than 0.1 eV lower, or one with no barrier, in 16, where barriers averaged 0.9 eV. Three slower ones hadn't ended, and neither search can find a mechanism that wasn't among its routes.", "In our DFT code, a finer k-mesh moved barriers and reaction energies by under 0.01 eV on average (under 1%), and by 0.17 eV at most.", "Energies are electronic ones, extrapolated to no smearing, with no zero-point, thermal or entropy terms and no spin–orbit coupling. They hold for this slab and coverage, and the slab's size wasn't varied for this case."], "doubts": ["Some of these results are doubtful; see the notes after them."], "reacting_bonds": {"site_and_mechanism": "at an NH₂ bonded to one Si, with the proton brought to an NH₂ bonded to one Si (as the search began, since a pair that it drew together doesn't meet on the path)", "bonds_to_form": ["Ta169–N160"], "bonds_to_break": ["N160–H162", "Ta169–Cl171"], "pairs_that_the_search_drew_together": ["H162–Cl171", "H162–N163"]}, "outcome": "Two saddles were found on the path. The path's largest rise is from the adsorbed complex to the products apart.", "values": [{"quantity": "barrier", "definition": "The energy of saddle 1 less that of the adsorbed complex. It's the path's largest rise from a minimum to a later saddle. The path itself starts 0.71 eV above the latter, and no barrier between those two was calculated.", "eV": {"r²SCAN+rVV10": 1.05, "HSE06-D3(BJ)": 1.04, "rev-vdW-DF2": 1.0, "RPBE": 1.23, "ωB97M-V on a cluster": 1.08}, "agreement": "The slab's 3 methods with dispersion span 0.05 eV, or 5% of r²SCAN+rVV10's value.", "zero_point_term_to_add_eV": {"r²SCAN+rVV10": -0.01}}, {"quantity": "saddle's energy from the gas", "definition": "The energy of saddle 1 less that of the reactants apart. It's negative where the saddle lies below the gas's level.", "eV": {"r²SCAN+rVV10": -0.8, "HSE06-D3(BJ)": -0.88, "rev-vdW-DF2": -0.68, "RPBE": 0.61, "ωB97M-V on a cluster": -0.88}, "agreement": "The slab's 3 methods with dispersion agree on the sign, and span 0.20 eV, or 25% of r²SCAN+rVV10's value. RPBE, without dispersion, has the opposite sign to r²SCAN+rVV10.", "zero_point_term_to_add_eV": {"r²SCAN+rVV10": 0.04}}, {"quantity": "reverse barrier, out of an earlier well", "definition": "The energy of saddle 1 less that of intermediate 1. It's the largest such rise on the way back from the path's end. In RPBE, another of the path's saddles or minima gives a larger value, which is the one given. Intermediate 1 comes before the step's own change is complete, and from the path's end back to it the largest rise is only 0.13 eV in r²SCAN+rVV10.", "eV": {"r²SCAN+rVV10": 0.41, "HSE06-D3(BJ)": 0.41, "rev-vdW-DF2": 0.41, "RPBE": 0.66, "ωB97M-V on a cluster": 0.36}, "agreement": "The slab's 3 methods with dispersion span 0.00 eV, or 0% of r²SCAN+rVV10's value.", "zero_point_term_to_add_eV": {"r²SCAN+rVV10": 0.03}}, {"quantity": "largest rise", "definition": "Each method's own largest rise from one state to a later one, between the reactants and the products, among the states that it calculated. In r²SCAN+rVV10 it's from the adsorbed complex to the products apart.", "eV": {"r²SCAN+rVV10": 1.19, "HSE06-D3(BJ)": 1.12, "rev-vdW-DF2": 1.1, "RPBE": 1.23, "ωB97M-V on a cluster": 1.08}, "agreement": "The slab's 3 methods with dispersion span 0.09 eV, or 8% of r²SCAN+rVV10's value.", "zero_point_term_to_add_eV": {"r²SCAN+rVV10": -0.19}}, {"quantity": "adsorption energy", "definition": "The energy of the adsorbed complex less that of the reactants apart. It's negative where the gas binds, before it reacts. Only places near the reacting sites were searched.", "eV": {"r²SCAN+rVV10": -1.86, "HSE06-D3(BJ)": -1.92, "rev-vdW-DF2": -1.68, "RPBE": -0.62, "ωB97M-V on a cluster": -1.97}, "agreement": "The slab's 3 methods with dispersion agree on the sign, and span 0.24 eV, or 13% of r²SCAN+rVV10's value. RPBE, without dispersion, has the same sign as r²SCAN+rVV10.", "zero_point_term_to_add_eV": {"r²SCAN+rVV10": 0.06}}, {"quantity": "reaction energy", "definition": "The energy of the products apart less that of the reactants apart. It's negative where the step releases energy. The surface after was relaxed from this path's end, and may not be in its lowest form.", "eV": {"r²SCAN+rVV10": -0.67, "HSE06-D3(BJ)": -0.8, "rev-vdW-DF2": -0.59, "RPBE": 0.01, "ωB97M-V on a cluster": -0.89}, "agreement": "The slab's 3 methods with dispersion agree on the sign, and span 0.21 eV, or 31% of r²SCAN+rVV10's value.", "zero_point_term_to_add_eV": {"r²SCAN+rVV10": -0.14}}, {"quantity": "reaction energy to the lowest product found", "definition": "The same equation's energy, to the lowest product of a separate search over sites and conformers, which a learned potential proposed and DFT relaxed. No path to that product was calculated. This case's series take this value. Its route or site, before it relaxed: at an NH₂ bonded to one Si, with the proton brought to an NH bonded to two Si. In it N134 is bonded to H139, Si159 and Si86; N160 is bonded to H161, Si159 and Ta169; Ta169 is bonded to N160, N163, Cl170, Cl173, Cl172 and Cl174.", "eV": {"r²SCAN+rVV10": -0.78, "HSE06-D3(BJ)": -0.96, "rev-vdW-DF2": -0.71, "RPBE": -0.05}, "agreement": "The slab's 3 methods with dispersion agree on the sign, and span 0.25 eV, or 32% of r²SCAN+rVV10's value. RPBE, without dispersion, has the same sign as r²SCAN+rVV10."}, {"quantity": "reaction energy before anything leaves", "definition": "The energy of the path's end less that of the reactants apart.", "eV": {"r²SCAN+rVV10": -1.04, "HSE06-D3(BJ)": -1.17, "rev-vdW-DF2": -0.93, "RPBE": -0.05, "ωB97M-V on a cluster": -1.21}, "agreement": "The slab's 3 methods with dispersion agree on the sign, and span 0.24 eV, or 23% of r²SCAN+rVV10's value. RPBE, without dispersion, has the same sign as r²SCAN+rVV10.", "zero_point_term_to_add_eV": {"r²SCAN+rVV10": -0.1}}, {"quantity": "desorption energy of what leaves", "definition": "The energy of the products apart less that of the path's end. It includes the surface's relaxation afterwards, and no barrier to it was searched for.", "eV": {"r²SCAN+rVV10": 0.37, "HSE06-D3(BJ)": 0.37, "rev-vdW-DF2": 0.34, "RPBE": 0.06, "ωB97M-V on a cluster": 0.33}, "agreement": "The slab's 3 methods with dispersion agree on the sign, and span 0.03 eV, or 8% of r²SCAN+rVV10's value. RPBE, without dispersion, has the same sign as r²SCAN+rVV10.", "zero_point_term_to_add_eV": {"r²SCAN+rVV10": -0.04}}], "rate_constants": {"about": "log₁₀ of rates in s⁻¹ over one saddle at one site, by harmonic transition-state theory. Each takes its method's energies, and r²SCAN+rVV10's quantum vibrations of the atoms that the zero-point terms cover, with those under 50 cm⁻¹ raised to that. The spread is that of the methods with dispersion. It isn't the whole error, since tunnelling, other paths, anharmonic motion and the other atoms' entropy are left out. None is given where a barrier is too low for the theory, or from a molecule that the method binds by under 3kT. They haven't been checked against measurements, and aren't rates of growth or etching.", "tables": [{"of": "From the gas over saddle 1. It's for a free site and an ideal gas at 1 Torr, and holds while adsorbed molecules mostly desorb again. None is given where they would mostly fill the site. The products lie above this saddle, so the whole step can be far slower.", "rates": [{"celsius": 400, "log10_per_second": {"r²SCAN+rVV10": 4.3, "HSE06-D3(BJ)": null, "rev-vdW-DF2": 3.4, "RPBE": -6.2, "ωB97M-V on a cluster": null}}]}, {"of": "From the adsorbed complex over saddle 1. The molecule can desorb instead, so this doesn't rank gases by how readily they react. The products lie above this saddle, so the whole step can be far slower.", "rates": [{"celsius": 100, "log10_per_second": {"r²SCAN+rVV10": -1.8, "HSE06-D3(BJ)": -1.6, "rev-vdW-DF2": -1.1, "RPBE": -4.1, "ωB97M-V on a cluster": -2.2}, "spread_in_decades": 1.1}, {"celsius": 200, "log10_per_second": {"r²SCAN+rVV10": 1.2, "HSE06-D3(BJ)": 1.4, "rev-vdW-DF2": 1.7, "RPBE": -0.7, "ωB97M-V on a cluster": 0.9}, "spread_in_decades": 0.8}, {"celsius": 300, "log10_per_second": {"r²SCAN+rVV10": 3.1, "HSE06-D3(BJ)": 3.3, "rev-vdW-DF2": 3.5, "RPBE": 1.6, "ωB97M-V on a cluster": 2.9}, "spread_in_decades": 0.6}, {"celsius": 400, "log10_per_second": {"r²SCAN+rVV10": 4.5, "HSE06-D3(BJ)": 4.6, "rev-vdW-DF2": 4.8, "RPBE": 3.2, "ωB97M-V on a cluster": 4.3}, "spread_in_decades": 0.5}]}, {"of": "Backwards from intermediate 1 over saddle 1. In RPBE another saddle or minimum gives a larger rise, so there the step is probably slower.", "rates": [{"celsius": 100, "log10_per_second": {"r²SCAN+rVV10": 6.2, "HSE06-D3(BJ)": 6.2, "rev-vdW-DF2": 6.1, "RPBE": null, "ωB97M-V on a cluster": 6.8}, "spread_in_decades": 0.7}, {"celsius": 200, "log10_per_second": {"r²SCAN+rVV10": 7.5, "HSE06-D3(BJ)": 7.5, "rev-vdW-DF2": 7.4, "RPBE": null, "ωB97M-V on a cluster": 8.0}, "spread_in_decades": 0.6}, {"celsius": 300, "log10_per_second": {"r²SCAN+rVV10": 8.4, "HSE06-D3(BJ)": 8.3, "rev-vdW-DF2": 8.3, "RPBE": null, "ωB97M-V on a cluster": 8.7}, "spread_in_decades": 0.4}, {"celsius": 400, "log10_per_second": {"r²SCAN+rVV10": 8.9, "HSE06-D3(BJ)": 8.9, "rev-vdW-DF2": 8.9, "RPBE": null, "ωB97M-V on a cluster": 9.3}, "spread_in_decades": 0.4}]}]}, "notes": ["Where two minima follow each other on the path, the saddle between them wasn't located. They can differ in conformation or in bonding.", "HSE06-D3(BJ)'s exact exchange is on VASP's coarser grid (PRECFOCK = Fast). "], "states": {"about": "All of these are r²SCAN+rVV10's, unless a key names another method. An atom's number is its place in the cell, and a bonded neighbour is any atom within about 1.3 times the sum of the covalent radii, which at a saddle can be a mere contact. Energies count from the surface before the step, with any arriving gas far away. An imaginary wavenumber is from DFT's curvature along a direction that the optimiser's model gave, so its size is roughly a lower limit. Stiff vibrations are the harmonic ones above 1300 cm⁻¹, of the atoms around the reacting bonds alone. A slab's gap and edges are those of the whole thin slab at its k-points, surface states and underside included, so they aren't the material's own. Where a molecule has no bound empty level, its LUMO is a state of its box. The dipole is the whole cell's, and is positive where its positive end is on top. Bader's charges are from VASP's smooth valence density, in basins that critic2 found, and in tests lay up to 0.23 e from those of our DFT code (about 6% of Si's, and 10% of H's). ", "in_order": [{"state": "the surface before the step", "is": "a minimum", "lengths_Å": {"N160–H162": 1.01, "H162–N163": 2.89}, "stiff_vibrations_per_cm": [1570, 1577, 3510, 3513, 3598, 3600], "bonded_neighbours_Å": {"N160": "H162 1.01, H161 1.01, Si159 1.73", "H162": "N160 1.01", "N163": "H165 1.01, H164 1.01, Si159 1.72"}, "bader_charges_e": {"N160": -1.65, "H162": 0.44, "N163": -1.67}, "gap_eV": {"r²SCAN+rVV10": 3.65, "HSE06-D3(BJ)": 4.11}, "band_edges_from_the_vacuum_eV": {"r²SCAN+rVV10": {"highest_filled": -4.33, "lowest_empty": -0.68}, "HSE06-D3(BJ)": {"highest_filled": -4.95, "lowest_empty": -0.84}}, "dipole_e_Å": 0.68}, {"state": "the arriving gas", "is": "a molecule of TaCl₅", "lengths_Å": {"Ta169–Cl171": 2.27}, "bonded_neighbours_Å": {"Ta169": "Cl172 2.27, Cl171 2.27, Cl170 2.27, Cl174 2.32, Cl173 2.32", "Cl171": "Ta169 2.27"}, "bader_charges_e": {"Ta169": 2.5, "Cl171": -0.48}, "homo_lumo_gap_eV": {"r²SCAN+rVV10": 3.79, "HSE06-D3(BJ)": 4.65}}, {"state": "the adsorbed complex", "is": "a minimum off the path, the lowest that was found with the gas whole, which may lie at another site", "energy_eV": -1.86, "lengths_Å": {"Ta169–Cl171": 2.34, "Ta169–N163": 2.27, "Ta169–H164": 2.69}, "stiff_vibrations_per_cm": [1576, 1579, 2964, 3390, 3506, 3590], "bonded_neighbours_Å": {"N163": "H164 1.02, H165 1.05, Si159 1.81, Ta169 2.27", "H164": "N163 1.02", "Ta169": "N163 2.27, Cl172 2.29, Cl170 2.34, Cl171 2.34, Cl174 2.34, Cl173 2.35", "Cl171": "Ta169 2.34"}, "bader_charges_e": {"N163": -1.67, "H164": 0.47, "Ta169": 2.58, "Cl171": -0.56, "sum over the atoms from the gas": -0.19}, "gap_eV": {"r²SCAN+rVV10": 1.24, "HSE06-D3(BJ)": 2.09}, "dipole_e_Å": -0.2, "other_bonds_since_the_reactants": "N163–Ta169 formed"}, {"state": "the path's start", "is": "a minimum", "energy_eV": -1.15, "lengths_Å": {"Ta169–N160": 2.3, "N160–H162": 1.01, "Ta169–Cl171": 2.49, "H162–Cl171": 2.51, "H162–N163": 2.87}, "other_bonds_since_the_reactants": "N166–Ta169 formed"}, {"state": "saddle 1", "is": "a saddle", "energy_eV": -0.8, "lengths_Å": {"Ta169–N160": 2.19, "N160–H162": 1.03, "Ta169–Cl171": 3.27, "H162–Cl171": 2.14, "H162–N163": 2.92}, "angles_deg": {"H162–N160–Ta169": 104, "Cl171–Ta169–N160": 60}, "stiff_vibrations_per_cm": [1577, 1581, 3022, 3237, 3291, 3563], "bonded_neighbours_Å": {"N160": "H162 1.03, H161 1.04, Si159 1.76, Ta169 2.19", "H162": "N160 1.03", "N163": "H164 1.01, H165 1.03, Si159 1.70", "Ta169": "N160 2.19, N166 2.47, Cl172 2.27, Cl173 2.31, Cl170 2.32, Cl174 2.35", "Cl171": "none"}, "bader_charges_e": {"N160": -1.7, "H162": 0.52, "N163": -1.7, "Ta169": 2.55, "Cl171": -0.74}, "gap_eV": {"r²SCAN+rVV10": 1.21, "HSE06-D3(BJ)": 2.08}, "dipole_e_Å": -0.23, "other_bonds_since_the_reactants": "N166–Ta169 formed"}, {"state": "intermediate 1", "is": "a minimum", "energy_eV": -1.21, "lengths_Å": {"Ta169–N160": 2.16, "N160–H162": 1.07, "Ta169–Cl171": 4.36, "H162–Cl171": 1.98, "H162–N163": 2.95}, "stiff_vibrations_per_cm": [1541, 1605, 2569, 3018, 3143, 3534], "bonded_neighbours_Å": {"N160": "H161 1.04, H162 1.07, Si159 1.79, Ta169 2.16", "H162": "N160 1.07", "N163": "H164 1.01, H165 1.04, Si159 1.69", "Ta169": "N160 2.16, N166 2.32, Cl172 2.26, Cl170 2.31, Cl173 2.31, Cl174 2.32", "Cl171": "none"}, "bader_charges_e": {"N160": -1.7, "H162": 0.53, "N163": -1.73, "Ta169": 2.58, "Cl171": -0.76}, "gap_eV": {"r²SCAN+rVV10": 0.73, "HSE06-D3(BJ)": 1.55}, "dipole_e_Å": 0.12, "other_bonds_since_the_reactants": "N166–Ta169 formed"}, {"state": "intermediate 2", "is": "a minimum", "energy_eV": -1.19, "lengths_Å": {"Ta169–N160": 2.17, "N160–H162": 1.08, "Ta169–Cl171": 4.5, "H162–Cl171": 1.93, "H162–N163": 2.91}, "other_bonds_since_the_reactants": "N166–Ta169 formed"}, {"state": "saddle 2", "is": "a saddle", "energy_eV": -0.91, "lengths_Å": {"Ta169–N160": 1.99, "N160–H162": 2.21, "Ta169–Cl171": 4.61, "H162–Cl171": 1.3, "H162–N163": 2.86}, "angles_deg": {"H162–N160–Ta169": 105, "Cl171–Ta169–N160": 42}, "stiff_vibrations_per_cm": [1595, 2685, 3288, 3488, 3536], "bonded_neighbours_Å": {"N160": "H161 1.02, Si159 1.74, Ta169 1.99", "H162": "Cl171 1.30", "N163": "H164 1.01, H165 1.02, Si159 1.69", "Ta169": "N160 1.99, N166 2.32, Cl172 2.28, Cl170 2.35, Cl173 2.37, Cl174 2.37", "Cl171": "H162 1.30"}, "bader_charges_e": {"N160": -1.7, "H162": 0.36, "N163": -1.73, "Ta169": 2.58, "Cl171": -0.37}, "gap_eV": {"r²SCAN+rVV10": 1.56, "HSE06-D3(BJ)": 2.44}, "dipole_e_Å": -0.46, "other_bonds_since_the_reactants": "N166–Ta169 formed"}, {"state": "the path's end", "is": "a minimum", "energy_eV": -1.04, "lengths_Å": {"Ta169–N160": 1.97, "N160–H162": 3.02, "Ta169–Cl171": 4.43, "H162–Cl171": 1.31, "H162–N163": 3.45}, "stiff_vibrations_per_cm": [1581, 2537, 3367, 3503, 3605], "bonded_neighbours_Å": {"N160": "H161 1.02, Si159 1.73, Ta169 1.97", "H162": "Cl171 1.31", "N163": "H164 1.01, H165 1.02, Si159 1.68", "Ta169": "N160 1.97, N166 2.31, Cl172 2.29, Cl170 2.36, Cl174 2.36, Cl173 2.41", "Cl171": "H162 1.31"}, "bader_charges_e": {"N160": -1.67, "H162": 0.36, "N163": -1.74, "Ta169": 2.58, "Cl171": -0.41}, "gap_eV": {"r²SCAN+rVV10": 1.39, "HSE06-D3(BJ)": 2.28}, "dipole_e_Å": -0.38, "other_bonds_since_the_reactants": "N166–Ta169 formed"}, {"state": "the surface after the step", "is": "a minimum", "lengths_Å": {"Ta169–N160": 1.98}, "stiff_vibrations_per_cm": [1574, 3392, 3520, 3604], "bonded_neighbours_Å": {"N160": "H161 1.01, Si159 1.73, Ta169 1.98", "N163": "H164 1.01, H165 1.02, Si159 1.68", "Ta169": "N160 1.98, N166 2.31, Cl172 2.29, Cl173 2.36, Cl170 2.36, Cl174 2.39"}, "bader_charges_e": {"N160": -1.68, "N163": -1.73, "Ta169": 2.58}, "gap_eV": {"r²SCAN+rVV10": 1.59, "HSE06-D3(BJ)": 2.48}, "band_edges_from_the_vacuum_eV": {"r²SCAN+rVV10": {"highest_filled": -5.64, "lowest_empty": -4.04}, "HSE06-D3(BJ)": {"highest_filled": -6.24, "lowest_empty": -3.76}}, "dipole_e_Å": -0.4, "other_bonds_since_the_reactants": "N166–Ta169 formed"}, {"state": "the leaving gas", "is": "a molecule of HCl", "lengths_Å": {"H162–Cl171": 1.28}, "stiff_vibrations_per_cm": [2976], "bonded_neighbours_Å": {"H162": "Cl171 1.28", "Cl171": "H162 1.28"}, "bader_charges_e": {"H162": 0.3, "Cl171": -0.3}, "homo_lumo_gap_eV": {"r²SCAN+rVV10": 7.79, "HSE06-D3(BJ)": 8.3}}]}, "structures": {"about": "Positions in Å of the reacting groups and the atoms that hold them, with the vacuum along +z. The slab is periodic in its plane, so two bonded atoms may be printed a cell apart. The minima and saddles are r²SCAN+rVV10's.", "the path's start": "Si159 2.44 9.57 15.98; N160 1.72 11.14 16.29; H161 0.98 11.45 15.65; H162 2.39 11.91 16.36; N163 4.12 9.63 16.25; H164 4.43 9.57 17.21; H165 4.53 10.48 15.84; N166 1.67 8.82 17.36; Ta169 0.75 10.91 18.37; Cl170 0.43 9.10 19.89; Cl171 0.85 13.33 17.74; Cl172 -0.59 11.94 19.97; Cl173 2.96 11.11 19.10; Cl174 -1.04 10.32 16.98", "saddle 1": "Si159 2.44 9.62 15.95; N160 1.71 11.20 16.20; H161 0.96 11.50 15.54; H162 2.34 12.01 16.23; N163 4.12 9.69 16.21; H164 4.45 9.63 17.17; H165 4.51 10.54 15.78; N166 1.69 8.94 17.39; Ta169 0.88 11.12 18.23; Cl170 0.34 9.64 19.92; Cl171 1.91 13.97 16.96; Cl172 -0.14 12.81 19.35; Cl173 3.06 11.32 18.97; Cl174 -1.03 10.55 17.00", "saddle 2": "Si159 2.22 9.36 16.01; N160 0.82 10.08 16.75; H161 0.20 10.74 16.31; H162 1.81 11.92 17.48; N163 3.70 10.10 16.34; H164 3.87 10.39 17.30; H165 4.08 10.80 15.70; N166 2.11 7.98 17.14; Ta169 0.45 9.00 18.39; Cl170 0.81 7.23 19.89; Cl171 2.13 13.17 17.37; Cl172 -1.23 10.32 19.20; Cl173 2.21 10.10 19.53; Cl174 -1.01 7.52 17.24", "the path's end": "Si159 1.70 9.45 16.03; N160 0.08 9.70 16.58; H161 -0.53 10.47 16.30; H162 0.29 11.93 18.61; N163 2.72 10.70 16.48; H164 2.58 11.22 17.34; H165 3.45 11.09 15.89; N166 1.79 8.05 17.15; Ta169 -0.22 8.57 18.16; Cl170 0.52 6.96 19.72; Cl171 -0.07 12.99 17.93; Cl172 -2.22 9.50 18.75; Cl173 1.01 10.13 19.54; Cl174 -1.24 6.78 17.01"}, "notes_on_the_results": {"doubts": ["The path's start lies 0.71 eV above the adsorbed complex. No path up to it was converged, so a higher saddle may lie there. Or a much easier way may start from that complex."]}, "run_times": ["search for the lowest product with the learned potential PET-MAD and D3(BJ), 5 runs (164 to 174 atoms): 487 to 739 s each on 16 vCPUs (AMD EPYC, Intel Xeon).", "first guesses at the step's saddles with the learned potential PET-MAD and D3(BJ), 5 runs (164 to 174 atoms): 473 to 1,138 s each on 16 vCPUs (AMD EPYC, Intel Xeon).", "relaxations with a learned potential, and not DFT, 6 runs (162 to 174 atoms): 24 to 57 s each on one shared H100.", "checks of the proposed structures with the learned potential PET-MAD and D3(BJ), 6 runs (164 to 174 atoms): 46 to 451 s each on 8 vCPUs (AMD EPYC, Intel Xeon).", "search for the step's paths with the learned potential PET-MAD and D3(BJ) (174 atoms): 6,531 s on 16 vCPUs (AMD EPYC).", "searches for saddles and their ends with a learned potential, and not DFT, 3 runs (174 atoms): 58 to 472 s each on one shared H100.", "single points of a molecule or a capped cluster in HSE06-D3(BJ), ωB97M-V, r²SCAN+rVV10, in a triple-zeta basis, in PySCF, 4 runs (2 to 15 atoms): 9 to 238 s each on 8 vCPUs (AMD EPYC, Intel Xeon).", "single points of a molecule or a capped cluster in HSE06-D3(BJ), ωB97M-V, r²SCAN+rVV10, in a triple-zeta basis, in PySCF, 5 runs (17 atoms): 160 to 709 s each on 16 vCPUs (AMD EPYC)."]}